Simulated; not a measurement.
{"formula": "ScCo4Cu", "space_group": "F-43m", "property": "magnetic ground state among collinear orders", "method": {"name": "r²SCAN", "program": "dft", "known_error": "On metals of V to Ni other than oxides and halides in our tests, it told rightly whether a magnet has a net moment or is an antiferromagnet in 82 of 96, made strong magnets' net moments 14% too large on average, and gave moments to 13 of 22 that have no magnetic order. Its competing phases and elements may have used any of our builds. Put on one zero, their energies agreed within 0.13 meV per atom in nine of ten, but about one magnetic run in fifty ended in another state."}, "notes": ["The moments are spins alone, and a site's is that within a sphere whose radius is about 0.4 of its atom's shortest bond.", "Moments that are too large can reverse the polarisation's sign, as they do in iron.", "r²SCAN puts the magnetic metals Cr, Fe and Co too low in energy beside many of their compounds, so one that has been made can seem unstable, most of all where that element is among its competing phases.", "In our tests r²SCAN made most magnetic metals' net moments too large, a few by over half. A weak moment can be several times too large, and even a large one may not be real."], "caution": "Some of these results are doubtful; see the notes after them.", "values": {"magnetic_order": "ferromagnetic", "kind_of_order_is_decided_in_this_method": true, "net_moment_μB_per_formula_unit": 5.97, "magnetisation_T": 0.91, "site_moments_μB": {"Sc": -0.4, "Co": 1.8, "Cu": -0.04}, "spin_polarisation_at_fermi_level_percent": -68, "list_of_orders": [{"order": "parallel spins", "energy_meV_per_magnetic_atom": 0}, {"order": "spins opposed in 1/4 of the Co–Co pairs at 2.38 Å and half at 4.12 Å", "energy_meV_per_magnetic_atom": 125}, {"order": "spins opposed in 1/3 of the Co–Co pairs at 2.38 Å and 2/3 at 4.12 Å", "energy_meV_per_magnetic_atom": 151}, {"order": "spins opposed in 2/3 of the Co–Co pairs at 2.38 Å and 1/3 at 4.12 Å", "energy_meV_per_magnetic_atom": 292}]}, "structure": {"cell": {"a": 6.726}, "sites": [["Sc", "4a", 0, 0, 0], ["Co", "16e", 0.625, 0.625, 0.625], ["Cu", "4c", 0.25, 0.25, 0.25]], "relaxed_in": "r²SCAN", "starting_structure": "a calculated one from the Alexandria database"}, "ground_state": {"method": "r²SCAN", "program": "dft", "energy_above_hull_meV_per_atom": 71}, "notes_on_the_results": {"notes": ["By their coarse meshes of k-points, the list's energies can be several meV off.", "The polarisation is averaged over about 0.1 eV, and is negative since it favours the minority spin.", "The opposed moments on Sc are too small to count in the order's name, and over 0.5 μB they would make it ferrimagnetic.", "This is the lowest state found from nine collinear starts. The list's distances and energies, per Co, are from rougher runs with fewer k-points, on the structure relaxed from parallel spins. With the two compared states relaxed and with the full k-points, the best other state lies 111 meV per Co higher. The list leaves out further states, from +160 up."]}}